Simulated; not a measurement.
{"formula": "KGdTe4", "space_group": "P4/nbm", "property": "dielectric response", "method": {"name": "r²SCAN+rVV10 finite displacements for the vibrations and the Born charges, by forces and Berry phases, and PBEsol perturbation theory for the electronic permittivity, at 0 K, in its magnetic order and averaged over that order's domains", "program": "dft", "known_error": "In our tests on magnetic insulators, nearly all with a U, PBEsol's electronic permittivity on its own structures was typically 17% above the measured one (17 crystals, whose mean errors ran from 5 to 40%), and in CrN, where it stood in as it does here, both permittivities were about 35% above those of one measured film."}, "notes": ["The indices and the reflectance, at normal incidence, hold well below the gap and above the vibrations, and the polarisability is by Clausius and Mossotti's relation. A single permittivity is a mean over directions, and the single index and the reflectance follow from the mean electronic permittivity. The principal indices are listed lowest first, and the birefringence is their spread.", "Tensors have x along a and y in the plane of a and b, and a Born tensor is that of the atom at its site's listed position, with a row for each direction of the field.", "The listed frequencies are harmonic, at Γ and transverse, with each degenerate set given once. Stability away from Γ wasn't calculated.", "The values leave out spin–orbit coupling.", "The remaining notes are on the crystal's structure and ground state.", "r²SCAN+rVV10 can choose the wrong magnetic order, or give one to a crystal that really has none."], "caution": "Some of these results are doubtful; see the notes after them.", "values": {"static_permittivity": 15.0, "electronic_permittivity": 12.1, "ionic_permittivity": 2.98, "refractive_index": 3.47, "principal_refractive_indices": [2.288, 3.933, 3.933], "birefringence": 1.646, "reflectance_below_the_gap": 0.306, "electronic_polarisability_Å3_per_formula_unit": 38.1, "static_permittivity_tensor": [[19.0, 0, 0], [0, 19.0, 0], [0, 0, 7.16]], "electronic_permittivity_tensor": [[15.5, 0, 0], [0, 15.5, 0], [0, 0, 5.23]], "born_charges_e": [{"site": "K", "mean": 1.36, "tensor": [[1.09, 0, 0], [0, 1.09, 0], [0, 0, 1.91]]}, {"site": "Gd", "mean": 2.96, "tensor": [[3.67, 0, 0], [0, 3.67, 0], [0, 0, 1.53]]}, {"site": "Te", "mean": -1.08, "tensor": [[-1.19, -1.19, -0.47], [-1.19, -1.19, 0.47], [-0.01, 0.01, -0.86]]}], "infrared_active_frequencies_cm-1": [79, 85, 94, 126, 126, 139, 170], "permittivity_that_each_adds": [0.11, 0.17, 0.0, 2.05, 0.52, 0.12, 0.0], "other_optical_frequencies_cm-1": [40, 54, 62, 73, 76, 86, 90, 90, 103, 109, 112, 113, 124, 137, 168, 179, 181], "highest_polar_longitudinal_frequency_cm-1": 170}, "structure": {"origin_choice": 2, "cell": {"a": 6.85, "c": 8.642}, "sites": [["K", "2a", 0.25, 0.25, 0], ["Gd", "2b", 0.25, 0.25, 0.5], ["Te", "8m", 0.1056, 0.8944, 0.7147]], "relaxed_in": "r²SCAN+rVV10", "starting_structure": "a measured one from the Crystallography Open Database"}, "ground_state": {"method": "r²SCAN+rVV10", "program": "dft", "energy_above_hull_meV_per_atom": 0, "magnetic_order": "antiferromagnetic"}, "notes_on_the_results": {"notes": ["Perturbation theory here doesn't take r²SCAN with spin, so the electronic permittivity is PBEsol's, on the same structure. HSE06 gave no electronic permittivity. The response to a field didn't converge with the k-points of our usual mesh, and no finer one was run. So PBEsol stood in for HSE06. In our tests PBEsol+U's value was 8 to 34% above HSE06's in seven magnets, and 81% in one with a narrow gap, so it doesn't compare well with another crystal's in HSE06.", "Of the 2.98 that the ions add to the mean permittivity, 2.05 comes from the vibration at 126 cm⁻¹ (kinetic energy 52% Gd and 41% Te) and 0.52 from that at 126 cm⁻¹ (44% Gd, 28% Te and 28% K). The lowest vibration that adds 0.1 or more is at 79 cm⁻¹ (71% Te and 29% K), and adds 0.11. The polar vibrations' mean frequency, weighted by what each adds and taken over inverse squares, is 119 cm⁻¹.", "The lowest optical vibration's kinetic energy is 70% Te and 29% Gd, and the highest one's 100% Te.", "With so narrow a gap the electronic permittivity can be far off.", "The structure's symmetry forbids piezoelectricity.", "For comparison, the crystal was relaxed again and calculated wholly in PBEsol, without dispersion forces. Its volume there is 1.7% smaller. Its gap on the k-mesh is then 0.24 eV. That gives a mean electronic permittivity of 13.19 and a static one of 16.8, with the lowest vibration at 24 cm⁻¹. That relaxation, and any run in PBEsol with phonons or Berry phases, count in this record's times, but not in its values.", "The remaining notes are on the crystal's structure and ground state.", "In r²SCAN+rVV10, a gap as narrow as this crystal's is often half the real one, or less."]}, "run_times": {"this_property": ["r²SCAN+rVV10 finite-difference Γ-point phonons with their ground state (24 atoms, 75 k-points, spin-polarised): 21 min on 16 vCPUs (AMD EPYC).", "r²SCAN+rVV10 single point with Berry-phase polarisation, 13 runs (24 atoms, 4×4×4 k-mesh, spin-polarised): 42 s to 2.3 min each on 16 vCPUs (AMD EPYC), summing to 24 min.", "HSE06 single point (24 atoms, 16 k-points, spin-polarised): 2.4 min on 16 vCPUs (AMD EPYC).", "HSE06 DFPT permittivity and Born charges with their ground state (24 atoms, 16 k-points, spin-polarised): 4.6 h on 32 vCPUs (AMD EPYC).", "PBEsol single point (24 atoms, 16 k-points, spin-polarised): 22 s on 4 vCPUs (AMD EPYC).", "PBEsol single point, 3 runs (24 atoms, spin-polarised): from 18 s (4×4×4 k-mesh) to 21 s (75 k-points) on 16 vCPUs (AMD EPYC), summing to 57 s.", "PBEsol single point with band energies, 6 runs (24 atoms, spin-polarised): from 32 s (75 k-points, bands at 11 k-points) to 90 s (72 k-points, bands at 66 k-points) on 16 vCPUs (AMD EPYC), summing to 5.6 min.", "PBEsol DFPT permittivity and Born charges with their ground state (24 atoms, 75 k-points, further k-points of its own for the field's response, spin-polarised): 8.7 min on 16 vCPUs (AMD EPYC).", "PBEsol relaxation (24 atoms, 3×3×3 k-mesh, spin-polarised, 6 steps): 25 s on 16 vCPUs (AMD EPYC).", "PBEsol DFPT Γ-point phonons, permittivity and Born charges with their ground state (24 atoms, 72 k-points, 5×5×5 k-mesh for the density and further k-points of its own for the field's response, spin-polarised): 12 min on 32 vCPUs (Intel Xeon).", "Together these used 169 vCPU-hours."]}}